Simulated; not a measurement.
{"subject": "Diffusion of one Ni adatom on Ta(100)", "series": ["Adatoms on Ta(100), in which the adatom changes", "Ni adatoms on metals' bcc (100) faces, in which the substrate's metal changes"], "substrate": "The cell has Ta₉₆ and one adatom, in 13.18 × 13.18 Å at 90°, and is 23.7 Å high. It was cut from the bcc crystal (a = 3.294 Å in r²SCAN+rVV10), and its lowest 32 atoms are held. The clean slab was relaxed in each semilocal method, also from one random shake, which found nothing lower by over 0.02 eV. No other reconstruction was tried, whatever the real face does.", "method": {"r²SCAN+rVV10": "Plane-wave PAW in the DFT code, with a cutoff of 510 eV (the middle of a smooth one), 3 × 3 k-points centred on Γ, Gaussian smearing of 0.15 eV extrapolated to zero, and a dipole correction. Spin is collinear, with a free moment. Each site and saddle is converged to 0.03 eV/Å on DFT's own forces, and each saddle's DFT curvature along its path is negative or nearly zero, unless a doubt says otherwise. Forces had an SCF tolerance of 1e-6 eV an atom, which is looser than the default. Each energy had the default, and the program's search for lower electronic states.", "PBEsol": "Converged in the same way at its own lattice constant (-0.4%), with a cutoff of 420 eV. Its points began at r²SCAN+rVV10's, and it had no search of its own for other sites or paths.", "RPBE": "Converged in the same way at its own lattice constant (+1.4%), with a cutoff of 420 eV. Its points began at r²SCAN+rVV10's, and it had no search of its own for other sites or paths. It also repeated the top of a rival route, which isn't printed. That is the higher in r²SCAN+rVV10, but the lower here, and so gives this method's barrier.", "search": "The learned potential PET-OMat-S v1.0.0, corrected to this case's 29 r²SCAN+rVV10 points, proposed the structures. From 5 unlike places it found 1 site and traced 2 paths between sites, and 2 exchanges with one surface atom, of which DFT followed the lowest if it came within about 0.6 eV of the hops. Every energy here is DFT's, but which sites a saddle joins, and the stability of each point in other directions, rest on that corrected potential.", "left_out": "The energies have no zero-point or thermal part, and no spin–orbit coupling. The cell is neutral, and the surface has no defects but those named."}, "known_errors": ["Against 87 measured barriers on flat faces, mostly of metals, r²SCAN+rVV10's median error is 26% (0.08 eV), more often too high than too low, which misses our mark of 20%. Between cases that share an adatom or a substrate and differ by over 0.1 eV, it has the right order in 169 of 186 pairs, with a mean error of 47% of the mean difference. The measurements have errors too, and those of different laboratories sometimes differ severalfold. On the 67 that all three have, the median errors are 25% in r²SCAN+rVV10, 26% in PBEsol and 19% in RPBE.", "Against 26 measured adsorption energies of metal atoms, nearly all on metals, r²SCAN+rVV10's median error is 26% (0.53 eV; always guessing the measured median gives 15%), and it binds too strongly in 21. That misses our mark of 10%.", "A harder search from other starts, begun on another potential, was made for 24 random cases of this sort. It changed none of 31 barriers by over 0.03 eV, and 2 more had a value in only one of the searches. Rearranged structures are only met by chance, and it met one over 0.1 eV below the usual search's lowest in 1 of those cases. In one its lowest site was 1.6 eV (20%) higher.", "In 15 random cases on flat metals, two more layers with a finer k-mesh and more vacuum changed barriers by a mean of 0.01 eV (2% of their mean size) and at most 0.03 eV, and adsorption energies by a mean of 0.04 eV (1% or less of their mean size) and at most 0.14 eV. In 1 case the larger cell gave no barrier. In one more the two cells' lowest sites were unlike structures, 2.8 eV apart.", "In 11 random cases on flat metals, a wider cell changed barriers by a mean of 0.01 eV (3% of their mean size) and at most 0.07 eV, and adsorption energies by a mean of 0.04 eV (1% of their mean size) and at most 0.11 eV. In one more the two cells' lowest sites were unlike structures, 1.1 eV apart."], "meanings": "An adsorption energy is from the clean slab and the free atom, and is negative where the atom binds. A barrier for hopping is the highest saddle on the lowest route that was found from the adatom's lowest site to a copy of it, less that site's energy. A structure counts as rearranged, and not as a site, if an atom of the slab has left its place, or if the adatom lies over 2 Å below where it would touch the slab from above (by covalent radii). In an exchange the adatom takes a surface atom's place, and that atom becomes the adatom. Its barrier also counts from the lowest site.", "energies_eV": {"barrier for hopping, in the easiest direction": {"r²SCAN+rVV10": 1.304, "PBEsol": 1.3, "RPBE": 1.113}, "barrier for exchange with a surface atom": {"r²SCAN+rVV10": 1.843, "PBEsol": 1.766, "RPBE": 1.788}, "adsorption energy": {"r²SCAN+rVV10": -5.166, "PBEsol": -5.884, "RPBE": -4.707}, "energy after an exchange, from the adatom's lowest site": {"r²SCAN+rVV10": 1.422}}, "agreement_between_methods": ["The barrier for hopping spans 0.191 eV among these 3 methods, or 15% of their mean size.", "The adsorption energy spans 1.177 eV among these 3 methods, or 22% of their mean size.", "Of the easiest hop and exchange, the easiest hop is lower in r²SCAN+rVV10, PBEsol and RPBE.", "They agree on the sign of each energy that more than one of them gives."], "rates_per_second": {"about": "At 25, 100, 250 and 400 °C, for crossing one copy of that saddle from the site that its barrier counts from, by transition-state theory with no tunnelling or recrossing. Every method takes r²SCAN+rVV10's prefactors, which treat the adatom alone, on a held slab, as a quantum harmonic oscillator. The prefactors haven't been checked against measurements, and an error of 0.1 eV in a barrier changes a rate 49-fold at 25 °C and 5.6-fold at 400 °C.", "hopping, in the easiest direction": {"prefactor": "2.3e12, 2.3e12, 2.3e12, 2.3e12 (from vibrations of 4.0, 4.0 and 5.3 THz at the site, and 4.9 and 7.6 THz across the saddle)", "r²SCAN+rVV10": "2.1e-10, 5.6e-6, 6.3e-1, 4.0e2", "PBEsol": "2.4e-10, 6.3e-6, 6.9e-1, 4.3e2", "RPBE": "3.5e-7, 2.1e-3, 4.4e1, 1.1e4", "fastest_over_slowest": "1.7e3, 3.8e2, 69, 27"}, "exchange with a surface atom": {"prefactor": "2.3e12, 2.3e12, 2.3e12, 2.3e12 (assumed to be that for hopping in the easiest direction, so these rates may be tenfold off or more)", "r²SCAN+rVV10": "1.6e-19, 2.9e-13, 4.0e-6, 3.7e-2", "PBEsol": "3.2e-18, 3.2e-12, 2.2e-5, 1.4e-1", "RPBE": "1.4e-18, 1.6e-12, 1.4e-5, 9.5e-2", "fastest_over_slowest": "20, 11, 5.5, 3.8"}}, "routes_in_r²SCAN+rVV10": {"barrier for hopping, in the easiest direction": "Routes of this height span the whole plane. On the corrected potential one of them has 1 move, of 3.3 Å, and advances by (0.0, -3.3) Å.", "barrier for exchange with a surface atom": "On the corrected potential the Ta atom that is pushed out ends 4.3 Å from where the adatom was."}, "sites_and_saddles_in_r²SCAN+rVV10": {"lowest site": {"place": "a fourfold hollow", "nearest_neighbours_A": "4 Ta at 2.57, 1 Ta at 2.92", "height_over_the_clean_slab's_outermost_atom_A": 1.37, "most_displaced_atom_of_the_slab": "Ta, by 0.13 Å", "adatom's_Bader_charge_e": -0.87, "adatom's_Hirshfeld_moment_muB": 0.0, "change_in_the_work_function_eV": 0.08, "atoms_around_the_adatom_A": "Ni 0.00 0.00 0.00; Ta 1.57 -1.57 -1.31; Ta 1.57 1.57 -1.31; Ta -1.57 -1.57 -1.31; Ta -1.57 1.57 -1.31; Ta 0.00 0.00 -2.92"}, "saddle of the hop": {"energy_over_the_lowest_site_eV": 1.304, "place": "a bridge", "nearest_neighbours_A": "2 Ta at 2.26", "height_over_the_clean_slab's_outermost_atom_A": 0.91, "most_displaced_atom_of_the_slab": "Ta, by 0.49 Å", "adatom's_Bader_charge_e": -0.85, "adatom's_Hirshfeld_moment_muB": 0.0, "change_in_the_work_function_eV": 0.17, "adatom's_rough_share_of_the_motion_along_the_path": 0.9, "atoms_around_the_adatom_A": "Ni 0.00 0.00 0.00; Ta -2.12 -0.01 -0.78; Ta 2.12 -0.01 -0.78; Ta 0.00 1.56 -2.23; Ta 0.00 -1.58 -2.23; Ta -1.69 3.22 -0.90; Ta 1.69 3.22 -0.90; Ta -1.69 -3.24 -0.90; Ta 1.69 -3.24 -0.90"}, "saddle of the exchange": {"energy_over_the_lowest_site_eV": 1.843, "nearest_neighbours_A": "1 Ta at 2.39, 1 Ta at 2.43, 1 Ta at 2.69, 1 Ta at 2.76, 1 Ta at 2.78", "height_over_the_clean_slab's_outermost_atom_A": 0.21, "most_displaced_atom_of_the_slab": "Ta, by 1.74 Å, with its neighbours 1 Ni at 2.43, 1 Ta at 2.63, 1 Ta at 2.64, 1 Ta at 2.75, 1 Ta at 3.06 Å", "adatom's_Bader_charge_e": -0.95, "adatom's_Hirshfeld_moment_muB": -0.04, "cell's_moment_muB": 0.28, "change_in_the_work_function_eV": -0.01, "adatom's_rough_share_of_the_motion_along_the_path": 0.64, "atoms_around_the_adatom_A": "Ni 0.00 0.00 0.00; Ta 1.18 1.07 -1.78; Ta -1.48 -1.79 0.69; Ta -0.48 2.64 -0.17; Ta -2.09 0.89 -1.57; Ta 2.71 -0.59 -0.18; Ta 0.98 -2.23 -1.52; Ta -0.51 -0.65 -3.35; Ta -2.19 -2.33 -1.80; Ta 2.75 2.64 -0.22; Ta -3.89 -0.75 -0.11"}, "end of the exchange": {"energy_over_the_lowest_site_eV": 1.422, "nearest_neighbours_A": "1 Ta at 2.41, 1 Ta at 2.56, 2 Ta at 2.60, 1 Ta at 2.73", "height_over_the_clean_slab's_outermost_atom_A": -0.22, "most_displaced_atom_of_the_slab": "Ta, by 2.39 Å, with its neighbours 1 Ni at 2.41, 2 Ta at 2.65, 1 Ta at 2.78, 1 Ta at 2.92 Å", "place": "in the place of the atom that it pushed out", "adatom's_Bader_charge_e": -0.89, "adatom's_Hirshfeld_moment_muB": 0.17, "cell's_moment_muB": 0.57, "change_in_the_work_function_eV": -0.17, "atoms_around_the_adatom_A": "Ni 0.00 0.00 0.00; Ta -1.29 -1.29 1.57; Ta -1.55 -1.55 -1.33; Ta 1.73 -1.52 -1.20; Ta -1.52 1.73 -1.20; Ta 1.73 1.73 -1.21; Ta 0.10 0.10 -2.93; Ta 0.04 -3.22 0.33; Ta -3.22 0.04 0.33; Ta 3.41 0.11 0.23; Ta 0.11 3.41 0.23"}}, "clean_surface": {"work_function_eV": {"r²SCAN+rVV10": 3.9, "PBEsol": 3.87, "RPBE": 3.62}, "top_layer's_d_band_centre_from_the_Fermi_level_eV": {"r²SCAN+rVV10": {"Ta": 0.92}}}, "free_atom": {"moment_muB": {"r²SCAN+rVV10": 2.0, "PBEsol": 2.0, "RPBE": 2.0}}, "run_times": ["r²SCAN+rVV10 relaxation of a bulk metal in the DFT code (1 atoms): 12 s on 8 vCPUs (AMD EPYC).", "r²SCAN+rVV10 relaxation of a clean slab (96 atoms): 1,426 s on 16 vCPUs (AMD EPYC).", "search for sites and paths on the learned potential PET-OMat-S v1.0.0 (97 atoms): 490 s on 8 vCPUs (AMD EPYC).", "r²SCAN+rVV10 single points that steer the search in the DFT code, 6 runs (97 atoms): 19 to 55 s each on one H100.", "search for sites and paths on the learned potential PET-OMat-S v1.0.0, corrected to the DFT points so far, 7 runs (97 atoms): 124 to 256 s each on 8 vCPUs (AMD EPYC, Intel Xeon).", "r²SCAN+rVV10 points that settle a minimum, and its search for lower states, in the DFT code, 2 runs (97 atoms): 98 to 100 s each on one H100.", "r²SCAN+rVV10 points that settle a saddle, and its search for lower states, in the DFT code, 3 runs (97 atoms): 106 to 190 s each on one H100.", "r²SCAN+rVV10 single point of a clean slab, with the search for lower states, in the DFT code (96 atoms): 67 s on one H100.", "r²SCAN+rVV10 states of a free atom in the DFT code (1 atoms): 150 s on 8 vCPUs (AMD EPYC).", "r²SCAN+rVV10 single points for the adatom's vibrations in the DFT code, 3 runs (97 atoms): 44 to 52 s each on one H100.", "PBEsol relaxation of a bulk metal in the DFT code (1 atoms): 8 s on 8 vCPUs (AMD EPYC).", "PBEsol relaxation of a clean slab, 2 runs (96 atoms): 50 to 502 s each on 16 vCPUs (AMD EPYC).", "PBEsol single point of a clean slab, with the search for lower states, in the DFT code (96 atoms): 601 s on 16 vCPUs (AMD EPYC).", "PBEsol states of a free atom in the DFT code (1 atoms): 58 s on 8 vCPUs (AMD EPYC).", "PBEsol points that settle a minimum, and its search for lower states, in the DFT code (97 atoms): 46 s on one H100.", "PBEsol points that settle a saddle, and its search for lower states, in the DFT code, 3 runs (97 atoms): 76 to 108 s each on one H100.", "RPBE relaxation of a bulk metal in the DFT code (1 atoms): 9 s on 8 vCPUs (AMD EPYC).", "RPBE relaxation of a clean slab, 2 runs (96 atoms): 108 to 612 s each on 16 vCPUs (AMD EPYC, Intel Xeon).", "RPBE single point of a clean slab, with the search for lower states, in the DFT code (96 atoms): 774 s on 16 vCPUs (Intel Xeon).", "RPBE states of a free atom in the DFT code (1 atoms): 18 s on 8 vCPUs (AMD EPYC).", "RPBE points that settle a minimum, and its search for lower states, in the DFT code (97 atoms): 50 s on one H100.", "RPBE points that settle a saddle, and its search for lower states, in the DFT code, 3 runs (97 atoms): 54 to 90 s each on one H100."]}